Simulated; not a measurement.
{"formula": "Y4Ru3Pt", "space_group": "Pmmm", "property": "electric field gradients and quadrupole couplings", "method": {"name": "r²SCAN", "program": "dft", "known_error": "These runs use's own PAW data, which differ from the ground state's."}, "notes": ["The gradients are for atoms at rest. Vzz is the tensor's principal value of largest size. A coupling is the size of eQVzz/h, for the isotope's tabulated quadrupole moment Q (Stone, IAEA, INDC(NDS)-0833, 2021). A site's number counts its element's sites in the structure's order.", "Spin–orbit coupling is left out, which can move the gradients at and beside Pt. In our tests it moved some heavy elements' by next to nothing, and Bi's in Bi₂Se₃ by over half.", "We haven't compared a gradient at Pt with measurement, so the known error doesn't cover it."], "caution": "Some of these results are doubtful; see the notes after them.", "structure": {"cell": {"a": 3.438, "b": 4.825, "c": 9.585}, "sites": [["Y", "1a", 0, 0, 0], ["Y", "1c", 0, 0, 0.5], ["Y", "2r", 0, 0.5, 0.244], ["Ru", "1f", 0.5, 0.5, 0], ["Ru", "2s", 0.5, 0, 0.2518], ["Pt", "1h", 0.5, 0.5, 0.5]], "relaxed_in": "r²SCAN", "starting_structure": "a guess, made by putting other elements into another crystal's structure, and relaxing or resizing it with learned potentials"}, "values": {"sites": {"Y1": {"Vzz_1e21_V_per_m2": -0.49, "asymmetry": 0.62}, "Y2": {"Vzz_1e21_V_per_m2": -1.69, "asymmetry": 0.42}, "Y3": {"Vzz_1e21_V_per_m2": -1.16, "asymmetry": 0.84}, "Ru1": {"Vzz_1e21_V_per_m2": -1.25, "asymmetry": 0.12, "isotope": "101Ru", "quadrupole_coupling_size_MHz": 13.9, "highest_NQR_line_MHz": 4.16}, "Ru2": {"Vzz_1e21_V_per_m2": -1.57, "asymmetry": 0.44, "isotope": "101Ru", "quadrupole_coupling_size_MHz": 17.5, "highest_NQR_line_MHz": 5.07}, "Pt": {"Vzz_1e21_V_per_m2": 18.1, "asymmetry": 0.03, "Vzz_axis": "along a"}}}, "ground_state": {"method": "r²SCAN", "program": "dft", "energy_above_hull_meV_per_atom": 15, "magnetic_order": "none"}, "notes_on_the_results": {"notes": ["By Löwdin's projections in the DFT code, Pt's d orbitals hold 9.02 electrons, and dxy + dx²−y² − (dxz + dyz)/2 − dz² is −0.05, with z along the axis of Vzz. These counts move charge from anions to cations, so they compare only between sites with like neighbours, and to about 0.03 electron. A positive imbalance makes Vzz more positive, but uneven p orbitals, which aren't counted, often outweigh it.", "The gradient at Pt is what is left of large parts that cancel.", "At Y1, Y2, Y3, Ru1 and Ru2, a coarser mesh of k-points may change the gradient by up to a quarter, or by 0.04 × 10²¹ V/m² where it is small.", "Where the asymmetry is near 1, Vzz's sign and axis say little."]}, "run_times": {"this_property": ["r²SCAN single point with electric field gradients (8 atoms, 2,448 k-points): 1.9 min on 4 vCPUs (Intel Xeon).", "r²SCAN single point with electric field gradients on a coarser k-mesh as a check (8 atoms, 1,170 k-points): 93 s on 4 vCPUs (Intel Xeon).", "r²SCAN single point (8 atoms, 560 k-points): 37 s on 4 vCPUs (Intel Xeon).", "Together these used 16 vCPU-minutes."]}}